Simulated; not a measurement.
{"formula": "CdSbP", "space_group": "C2", "property": "point defect", "of": {"defect": "Se on P's site"}, "method": {"name": "HSE06 supercell at one k-point, with the atoms held where r²SCAN+rVV10 left them after a search in PBEsol, and corrected for its size", "program": "VASP 6.6.1, with our DFT code for the band gap and the permittivities, and pydefect 0.10.1 for the correction"}, "notes": ["Charges from +1 to −1 were calculated, in a supercell of 48 atoms whose images lie 11.5 Å apart. There, at one mean-value k-point, away from Γ, VASP relaxed eleven defect structures with PBEsol, and then, with r²SCAN+rVV10, the best at each charge that the defect held. A relaxation stops, often at its first step in the second functional, once it is predicted to gain under 4 meV more in the first or 8 meV in the second, and that gain is counted. One that runs out of steps may have up to 50 meV left. The size correction (after Kumagai and Oba) uses a static permittivity of 19 to 24 by axis.", "VASP then ran HSE06 on four of the defect's structures and on the perfect cell, with the atoms held. Those are the states that were stable in r²SCAN or might become so, and the hybrid hasn't tested any other charge. The valence-band top is the perfect cell's highest level, moved by r²SCAN's step from its k-point to the true top, and the gap of 0.7 eV is HSE06's by our DFT code. These values leave out spin–orbit coupling, which hardly changes the ground state's gap.", "Only the nearest neighbours are listed, so longer bonds may be left out.", "A shallow level's depth isn't the hybrid's own, since the model takes its mass and permittivity from the study in r²SCAN."], "caution": "The crystal's structure or ground state is in some doubt; see the notes after the results.", "values": {"host_band_gap_eV": 0.71, "stable_charges": [1, 0], "transition_levels": [{"charges": "+1/0", "above_valence_band_eV": 0.71, "below_conduction_band_eV": 0.0, "kind": "shallow donor"}]}, "structure": {"cell": {"a": 4.75, "b": 11.494, "c": 6.212, "beta": 111.72}, "sites": [["Cd", "2a", 0, 0, 0], ["Cd", "2b", 0, 0.3053, 0.5], ["Sb", "4c", 0.0273, 0.6653, 0.7815], ["P", "4c", 0.1934, 0.358, 0.1681]], "relaxed_in": "r²SCAN+rVV10", "starting_structure": "a calculated one from the Alexandria database"}, "ground_state": {"method": "r²SCAN+rVV10", "program": "our DFT code", "energy_above_hull_meV_per_atom": 64, "magnetic_order": "none"}, "repeats": [{"of": "the study of a defect in HSE06", "report": ["Our DFT code repeated one HSE06 run for each charge that counts, on the structure that was picked from VASP's runs, with its own PAW files. Counting from the valence-band top, it has (+1/0) shallow, under 0.01 eV from the conduction-band bottom by a hydrogen-like model (shallow, under 0.01 eV from the conduction-band bottom by a hydrogen-like model). VASP's values are in brackets. Any hydrogen-like estimate comes from our DFT code's own mass. The gap, the step from the supercell's k-point to the true valence-band top and the permittivity weren't repeated. Our DFT code's orbitals weren't examined, so VASP's runs decide which states count. A shallow level is a hydrogen-like estimate, and the search for a deeper state wasn't repeated.", "VASP finds no acceptor level, and the states that our DFT code repeated give none."], "run_times": {"this_calculation": ["Our DFT code, HSE06 single point, 4 runs (48 atoms, 1 k-point): from 67 s (charged cell) to 2.9 min (spin-polarised) on 16 vCPUs (Intel Xeon), summing to 6.5 min.", "pydefect, finite-size charge corrections, 2 runs: 2 s each on 4 vCPUs (AMD EPYC).", "Our DFT code, r²SCAN+rVV10 single point with band energies (6 atoms, 180 k-points, bands at 26 k-points): 20 s on 4 vCPUs (Intel Xeon).", "Together these used 1.8 vCPU-hours."]}}], "notes_on_the_results": {"notes": ["As the Fermi level rises through the gap, the defect's charge goes from +1 to 0. (+1/0) is shallow: no deeper state of its electron was found, and a hydrogen-like model with a calculated band mass of 0.24 free-electron masses binds it by under 0.01 eV. No negative state was found to be stable in the gap (though the crossing (+1/−1) lies only 0.34 eV inside the conduction band).", "Counting from the valence-band top, the study from r²SCAN+rVV10's energies, in the same gap, has (+1/0) shallow, under 0.01 eV from the conduction-band bottom by a hydrogen-like model.", "At a charge of +1, it has 1 P at 2.33 Å and 1 Sb at 2.67 Å, where P had 1 P at 2.21 Å, 1 Sb at 2.54 Å and 2 Cd at 2.62 to 2.65 Å (of which 2 Cd are now 2.89 to 2.92 Å away).", "The remaining notes are on the crystal's structure and ground state.", "In r²SCAN+rVV10, a gap as narrow as this crystal's is often half the real one, or less."], "on_the_method": {"known_error": "Twenty donors' levels were 0.13 eV from measured ones on average, but the eight deeper than 0.1 eV were 0.3 off and the worst 1.2."}}, "run_times": {"this_property": ["Our DFT code, r²SCAN single point, 2 runs (6 atoms): 9 s (60 k-points) and 45 s (240 k-points) on 4 vCPUs.", "Our DFT code, r²SCAN single point with band energies, 4 runs (6 atoms, 160 k-points): from 8 s (bands at 20 k-points) to 34 s (bands at 244 k-points) on 4 vCPUs (Intel Xeon), summing to 75 s.", "Our DFT code, HSE06 single point with band energies (6 atoms, 108 k-points, bands at 7 k-points): 2.8 min on 16 vCPUs (Intel Xeon).", "Our DFT code, r²SCAN single point with band energies (6 atoms, 180 k-points, bands at 4 k-points): 12 s on 4 vCPUs (Intel Xeon).", "Our DFT code, r²SCAN DFPT Γ-point phonons, permittivity and Born charges with their ground state (6 atoms, 160 k-points, 1,089-point k-mesh for the density and further k-points of its own for the field's response): 6.4 min on 16 vCPUs (Intel Xeon).", "pydefect, finite-size charge corrections, 12 runs: 2 to 3 s each on 4 vCPUs, summing to 25 s.", "Its runs, timed or not, include those on the perfect crystal, and the semilocal search for the defect's structures."]}}